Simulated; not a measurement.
{"formula": "AlCrW2O8", "space_group": "P2/c", "property": "relaxed structure and formation energy", "method": {"name": "r²SCAN+U (U = 1 eV on Cr and 3 eV on W)", "program": "dft", "known_error": "On oxides and halides with a U in our tests, it missed measured formation enthalpies by 0.03 eV per atom and volumes by 1% on average. Its competing phases and elements may have used any of our builds. Put on one zero, their energies agreed within 0.13 meV per atom in nine of ten, but about one magnetic run in fifty ended in another state."}, "notes": ["A learned potential took the relaxation's first steps, and DFT finished it. No distortion of lower symmetry was looked for, except any that an order of spins or orbitals brings, so the crystal may be unstable against one.", "The values with spin–orbit coupling rest on a further run, with no atom moved and the spins started along c. All the others leave it out.", "The hull is built from a list of measured and predicted phases of these elements, in the same method. Most of those were relaxed by a learned potential and then loosely by DFT, which in a few left the potential's cell as it was.", "The energies of the metals with a U, and of O₂, F₂ and Cl₂, each have a shift that is fitted to measured formation enthalpies.", "A label such as O1 counts that element's sites, in the structure's order.", "The formation energy is relative to fcc Al, Cr's fitted energy, W's fitted energy and O₂'s fitted energy.", "Its gap is called direct or indirect in the zone of the magnetic cell, which is twice as large as the crystal's primitive cell and folds its bands.", "The formation energy isn't corrected for spin–orbit coupling.", "The gap in r²SCAN+U may be too narrow, but a U on Mo or W can also open a gap in a crystal that is really a metal.", "The magnetic orders were compared without spin–orbit coupling, which is strong on W, and can change which is lowest.", "r²SCAN+U can choose the wrong magnetic order, or give one to a crystal that really has none."], "caution": "Some of these results are doubtful; see the notes after them.", "structure": {"cell": {"a": 4.989, "b": 5.464, "c": 10.265, "beta": 118.2}, "sites": [["Al", "2e", 0, 0.15, 0.25], ["Cr", "2f", 0.5, 0.8594, 0.25], ["W", "4g", 0.2602, 0.338, 0.0032], ["O", "4g", 0.2025, 0.384, 0.6101], ["O", "4g", 0.2095, 0.1169, 0.138], ["O", "4g", 0.2688, 0.1227, 0.8643], ["O", "4g", 0.2951, 0.3716, 0.3778]], "relaxed_in": "r²SCAN+U (U = 1 eV on Cr and 3 eV on W)", "before_relaxation": {"source": "a calculated one from the Materials Project", "space_group": "P2/c", "cell": {"a": 5.101, "b": 5.547, "c": 10.456, "beta": 118.67}, "sites": [["Al", "2e", 0, 0.1521, 0.25], ["Cr", "2f", 0.5, 0.8616, 0.25], ["W", "4g", 0.2543, 0.3367, 0.0011], ["O", "4g", 0.2019, 0.3828, 0.612], ["O", "4g", 0.2074, 0.1216, 0.1397], ["O", "4g", 0.2702, 0.1176, 0.8638], ["O", "4g", 0.2962, 0.3741, 0.381]]}}, "values": {"formation_energy_eV_per_atom": -2.42, "energy_above_hull_meV_per_atom": 48, "band_gap_eV": 1.42, "gap_is_direct": false, "least_direct_gap_eV": 1.46, "density_g_per_cm3": 7.74, "volume_Å3_per_atom": 10.28, "magnetic_order": "antiferromagnetic", "kind_of_order_is_decided_in_this_method": true, "net_moment_μB_per_formula_unit": 0.0, "band_gap_with_spin_orbit_eV": 1.41, "dimensions_of_bonding": 3, "is_polar": false, "nearest_neighbours_Å": {"W–O": 1.86, "Al–O": 1.88, "Cr–O": 1.96}, "neighbours": {"Al": "6 O (2 at 1.88, 2 at 1.89 and 2 at 1.98 Å) [AlO₆ octahedron, angles 82 to 100°]", "Cr": "6 O (2 at 1.96, 2 at 2.00 and 2 at 2.01 Å) [CrO₆ octahedron, angles 81 to 97°]", "W": "6 O at 1.86 to 2.10 Å [WO₆ octahedron, uneven bonds, angles 78 to 102°]", "O1": "2 W at 1.97 and 2.05 Å and 1 Cr at 2.01 Å", "O2 and O3": "1 Al at 1.89 to 1.98 Å, 1 W at 1.86 to 1.94 Å and 1 Cr at 1.96 to 2.00 Å", "O4": "1 Al at 1.88 Å and 2 W at 1.97 and 2.10 Å"}, "shortest_distances_of_other_pairs_Å": {"Al–Cr": 2.96, "W–W": 3.0, "Cr–W": 3.44, "Al–W": 3.5}, "lowest_mixture_of_other_formulas": [{"formula": "AlWO4", "space_group": "C2/m", "share_of_atoms": 0.5, "formation_energy_eV_per_atom": -2.673, "structure_is_from": "the Materials Project"}, {"formula": "CrWO4", "space_group": "Cmmm", "share_of_atoms": 0.5, "formation_energy_eV_per_atom": -2.262, "structure_is_from": "the Materials Project"}], "energy_above_that_mixture_meV_per_atom": 48}, "notes_on_the_results": {"notes": ["Through its 6 O, Al shares edges with 2 Cr, and corners with 8 W. Through its 6 O, Cr shares edges with 2 Al, and corners with 8 W. Through its 6 O, W shares edges with 2 W, and corners with 4 Al and 4 Cr.", "Another structure of this formula, one from the Materials Project in space group P1, lies 137 meV per atom above the crystal.", "Occupations of the d shells' natural orbitals, out of 1 for each spin, with U = 1 eV on Cr and 3 eV on W: Cr, majority 0.98 × 3, 0.32, 0.29 and minority 0.24, 0.22, 0.10, 0.08, 0.07; W, majority 0.96, 0.38, 0.35, 0.32, 0.27 and minority 0.36, 0.34, 0.27, 0.24, 0.19.", "The electrons with a U may settle in several states, and this is the lowest that a search found in this cell.", "A U works against bonds between atoms of Mo or W, and favours moments in their place. In our tests the U stretched the Mo–Mo pairs of four halides 0.6 to 0.7 Å beyond their measured lengths, which r²SCAN alone missed by 0.2 to 0.3. It stretched two other crystals' by 0.2, and left several as they were. In this crystal, atoms of Mo or W have moments, and their polyhedra share edges or faces. Not all such neighbours really bond. But if these do, their moments, their couplings and the gap may be false, and a form with shorter bonds may be more stable. An oxide may also seem much more stable than it is: of 36 with such moments, the U lowered the energy above the hull in 28, and by over 100 meV per atom in 11."]}, "run_times": {"relaxation_and_ground_state": ["The learned potential PET-OMat, first guess at the structure, which DFT may not use (24 atoms): 13 s on 4 vCPUs (AMD EPYC).", "r²SCAN+U single point, 3 runs (24 atoms): from 17 s (72 k-points, light settings) to 26 s (36 k-points, spin-polarised) on 4 vCPUs (AMD EPYC), summing to 61 s.", "r²SCAN+U single point, 31 runs (spin-polarised): from 11 s (24 atoms, 72 k-points, light settings) to 1.8 min (48 atoms, 80 k-points) on 16 vCPUs (AMD EPYC), summing to 16 min.", "r²SCAN+U search for the lowest filling of the orbitals (24 atoms, 12 k-points, spin-polarised, light settings): 3.2 min on 4 vCPUs (AMD EPYC).", "r²SCAN+U search for the lowest filling of the orbitals (48 atoms, 6 k-points, spin-polarised, light settings): 19 s on 16 vCPUs (AMD EPYC).", "r²SCAN+U relaxation, 8 runs (spin-polarised): from 38 s (24 atoms, 72 k-points, 7 steps) to 4.0 min (48 atoms, 36 k-points, 10 steps) on 16 vCPUs (AMD EPYC), summing to 13 min.", "r²SCAN+U single point with band energies, 4 runs (48 atoms, spin-polarised): from 51 s (18 k-points, bands at 15 k-points) to 3.1 min (80 k-points, bands at 88 k-points) on 16 vCPUs (AMD EPYC), summing to 7.6 min.", "r²SCAN+U+SOC single point with band energies (48 atoms, 18 k-points, bands at 15 k-points): 12 min on 16 vCPUs (AMD EPYC).", "Together these used 13 vCPU-hours."]}}